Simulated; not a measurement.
{"formula": "Mg8Au2In", "space_group": "Imm2", "property": "plasma frequency and Fermi velocity", "method": {"name": "r²SCAN", "program": "The DFT code and BoltzTraP2 26.3.1", "known_error": "In our tests on 28 metals, its plasma frequencies missed the measured ones by 13% in the median and were mostly too high, most of all in the magnets Fe and FeSn, at 1.7 and 2.6 times the measured."}, "notes": ["BoltzTraP2 interpolated the bands from 2028 irreducible k-points. The sums over the Fermi surface are at 300 K, without spin–orbit coupling. The plasma frequency is Drude's, unscreened. All electrons are taken to have one mean free path λ, which isn't calculated. Correlations that make electrons heavier are left out."], "structure": {"cell": {"a": 4.701, "b": 14.289, "c": 6.738}, "sites": [["Mg", "2a", 0, 0, 0], ["Mg", "2b", 0, 0.5, 0.2166], ["Mg", "4d", 0, 0.1673, 0.6819], ["Mg", "4d", 0, 0.2049, 0.1349], ["Mg", "4d", 0, 0.3858, 0.8278], ["Au", "4d", 0, 0.3382, 0.4336], ["In", "2a", 0, 0, 0.4298]], "relaxed_in": "r²SCAN", "starting_structure": "a calculated one from the Alexandria database"}, "values": {"plasma_frequency_eV": 5.59, "rms_fermi_velocity_1e5_m_per_s": 8.87, "resistivity_times_mean_free_path_1e-16_ohm_m2": 14.8, "lowest_plasma_frequency_eV": 5.31, "highest_plasma_frequency_eV": 5.96, "resistivity_times_mean_free_path_along_best_axis_1e-16_ohm_m2": 13.2, "resistivity_times_mean_free_path_along_worst_axis_1e-16_ohm_m2": 16.1}, "ground_state": {"method": "r²SCAN", "program": "dft", "energy_above_hull_meV_per_atom": 46, "magnetic_order": "none"}, "notes_on_the_results": {"notes": ["The plasma frequency is 5.96 eV along a, 5.50 along b and 5.31 along c, with a root mean square of 5.59. On their own k-mesh, these sums have 0.31 states per eV and atom at the Fermi level.", "The resistivity times λ is 13.2 × 10⁻¹⁶ Ω m² along a, 15.2 along b and 16.1 along c, with a harmonic mean of 14.8.", "The remaining notes are on the crystal's structure and ground state.", "The crystal's relaxation began in space group C2 with 11 atoms in the primitive cell, and ended within 0.03 Å of the higher symmetry of space group Imm2."]}, "run_times": {"this_property": ["r²SCAN single point with band energies, 8 runs (11 atoms, 192 k-points): from 12 s (bands at 95 k-points) to 40 s (bands at 1,014 k-points) on 16 vCPUs (AMD EPYC), summing to 3.9 min.", "BoltzTraP2, band interpolation and Boltzmann transport, 4 runs (11 atoms, 7 bands): from 12 s (95 irreducible k-points) to 36 s (2,028 irreducible k-points) on 4 vCPUs (AMD EPYC), summing to 77 s.", "Together these used 67 vCPU-minutes."]}}